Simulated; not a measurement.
{"step": "C–H + HF → C–F + H₂", "site": "a dangling bond on C, backed by three C (a C on a Si site of the top layer)", "place": "0.9 Å into the 4H-SiC from interface 1, the Si face, (0001), of 4H-SiC under SiO₂", "stack": "SiO₂ on the polar faces of 4H-SiC (model 4)", "series": ["a molecule that takes the H off one passivated site (at H183, a dangling bond on C, backed by three C (a C on a Si site of the top layer)) in a stack of SiO₂ on the polar faces of 4H-SiC (model 4), by the molecule"], "model": "The clean cell has 280 atoms and is 11.1 × 11.1 Å in the plane. It repeats 15 Å of 4H-SiC and 11 Å of amorphous SiO₂, with no vacuum. In the plane the 4H-SiC has r²SCAN's lattice constant (a = 3.078 Å). The film is one small, fully bonded network of about 2.3 g/cm³, which stands in for the glass. Interface 1 has 11 Si–O bonds to the film, with one C adatom on a hollow between three Si (the H3 site) and one C atom on a Si site of the top plane. Interface 2 has six C–Si and three C–O bonds to the film. The cell is one of 48 networks that were annealed by switching bonds under a model of springs, with eight H atoms on chosen sorts of site. The learned potential PET-MAD relaxed the lowest, and r²SCAN chose among eight for a low energy, a clean gap, a small field in the channel and a usual density. The cell was aged until 47 anneals and pushes with PET-MAD proposed nothing that r²SCAN put 0.01 eV lower. r²SCAN then relaxed its atoms and its period. A real interface has many local structures, and this is only one.", "method": "Plane-wave PAW DFT in our DFT code, with waves that fade out about a cutoff of 510 eV and end at 561, the one k-point (¼, ¼, ¼) and 0.01 eV of Gaussian smearing. A model of springs sketched routes for this step, with its possible partners and the sides from which they meet. A learned potential followed those, and proposed 2 routes. The meta-GGA r²SCAN took a single point at each one's top, and relaxed the ends of each, with all atoms free in a fixed lattice. It ran a climbing-image nudged elastic band of five inner images on 2 of them, and the one with about the lowest top is given, with a preference for the named bonds and for low ends. The screened hybrid HSE06 then relaxed that route's ends and band again. The values in the double range-separated hybrid HISS are single points on HSE06's structures. The values in r²SCAN+rVV10 and the GGA RPBE are single points on r²SCAN's structures. The periodic images of each stage's fitted dipole are removed by this study's own model of layered dielectrics. Every functional's start, top and end were solved with a search for lower electronic states. This is one step at one site of one model, and another mechanism can be lower. The energies have no vibrations, tunnelling or temperature.", "known_errors": "Against 10 measured activation energies of H₂'s reaction with dangling bonds and of the H's loss, with zero-point terms, HSE06 was 0.35 eV off on average (16% of their size). That missed our marks, but beat predicting no change between like cases. The others' mean misses were: HISS 0.36 eV (17%), r²SCAN 0.39 eV (18%). At the Si and Ge of a channel, its barriers counted from H₂ in the gas were on average 0.33 eV too low (21%), and its energies to free an H atom 0.48 eV too high (18%). Some of the measured barriers count from H₂ dissolved in the oxide, which could move that first error by 0.1 eV (6%) either way. Those are all in Si, SiGe, SiC or SiO₂, and no other material's, passivant's or step's energy was checked. In 162 cases drawn at random, a wider search from another seed found a top over 0.1 eV lower in r²SCAN for 11, by up to 1.05 eV (65% of its barrier). In 124 cases, VASP's r²SCAN barrier on the same structures differed by 0.01 eV on average (0.9%). A site alone was relaxed once from the clean stack's structure, with no search for lower forms. ", "notes": ["In HSE06 and r²SCAN the program warned that an end may lie above its minimum, which would make the barrier from it too low.", "In HSE06 the path passes a well of at least 0.89 eV, so it is more than one step, and only one of its tops was climbed.", "In r²SCAN the path passes a well of at least 0.71 eV, so it is more than one step, and only one of its tops was climbed.", "In HSE06, HISS, r²SCAN, r²SCAN+rVV10 and RPBE the top is lower with more unpaired spins than the path had, and has that state's energy, without a relaxation of its own."], "conventions": "The reaction energy is the end's less the start's. Each is this route's own local minimum, with the reactants or the products side by side, and their lowest form can lie well under it. Atoms keep their numbers in the clean stack, but for added ones and the site's own H, which follow those, and z runs across the layers. Each near atom is given in one periodic image, so a bond may cross the cell's edge. An IAO charge is an atom's charge in our DFT code's intrinsic atomic orbitals.", "bonds_in_HSE06": {"broken": ["C169–H281", "F282–H283"], "formed": ["C169–F282", "H281–H283"]}, "barrier_eV": {"HSE06": 4.19, "HISS": 4.23, "r²SCAN": 3.98, "r²SCAN+rVV10": 3.93, "RPBE": 4.09}, "reverse_barrier_eV": {"HSE06": 3.12, "HISS": 3.13, "r²SCAN": 3.0, "r²SCAN+rVV10": 2.97, "RPBE": 3.09}, "reaction_energy_eV": {"HSE06": 1.07, "HISS": 1.1, "r²SCAN": 0.98, "r²SCAN+rVV10": 0.96, "RPBE": 1.0}, "eV over the neutral passivated site alone and HF in the gas": {"start": {"HSE06": 0.29, "HISS": 0.25, "r²SCAN": 0.07, "r²SCAN+rVV10": -0.11, "RPBE": 0.67}, "top": {"HSE06": 4.48, "HISS": 4.47, "r²SCAN": 4.05, "r²SCAN+rVV10": 3.82, "RPBE": 4.76}, "end": {"HSE06": 1.37, "HISS": 1.34, "r²SCAN": 1.05, "r²SCAN+rVV10": 0.85, "RPBE": 1.67}}, "eV over the neutral passivated site alone and H₂ in the gas": {"start": {"HSE06": -0.8, "HISS": -0.87, "r²SCAN": -0.79, "r²SCAN+rVV10": -0.88, "RPBE": -0.44}, "top": {"HSE06": 3.4, "HISS": 3.36, "r²SCAN": 3.19, "r²SCAN+rVV10": 3.05, "RPBE": 3.65}, "end": {"HSE06": 0.28, "HISS": 0.23, "r²SCAN": 0.19, "r²SCAN+rVV10": 0.07, "RPBE": 0.56}}, "reaction_energy_between_the_separated_parts_eV": {"HSE06": 1.09, "HISS": 1.11, "r²SCAN": 0.86, "r²SCAN+rVV10": 0.77, "RPBE": 1.11}, "agreement_of_the_functionals": {"spread_of_the_barrier": "0.30 eV, or 7% of HSE06's barrier", "all_give_the_reaction_energy_one_sign": true}, "paths": {"HSE06": {"note": "These energies are of the electronic state that the band followed. With the atoms unmoved, the search for lower states lowered the top by 1.74 eV. Only the start, top and end were searched.", "distance_along_it_angstrom": [0.0, 3.23, 6.45, 10.92, 13.94, 17.31, 21.41], "uncorrected_energy_eV": [0.0, 5.94, 2.34, 2.06, 2.95, 2.79, 1.07], "lengths_angstrom": {"C169–H281": [1.09, 2.07, 2.91, 4.63, 5.41, 5.14, 3.85], "C169–F282": [3.31, 2.94, 2.57, 5.45, 5.17, 1.9, 1.38], "H281–H283": [2.28, 3.66, 4.56, 2.58, 0.74, 0.74, 0.74], "F282–H283": [0.93, 2.86, 5.01, 2.66, 3.05, 4.62, 2.67]}}, "r²SCAN": {"note": "These energies are of the electronic state that the band followed. With the atoms unmoved, the search for lower states lowered the top by 1.42 eV. Only the start, top and end were searched.", "distance_along_it_angstrom": [0.0, 3.24, 6.46, 10.84, 13.7, 17.0, 20.99], "uncorrected_energy_eV": [0.0, 5.4, 2.14, 1.99, 2.7, 2.46, 0.98], "lengths_angstrom": {"C169–H281": [1.09, 2.0, 3.03, 4.43, 5.36, 5.06, 3.84], "C169–F282": [3.39, 2.89, 2.58, 5.18, 5.09, 1.92, 1.4], "H281–H283": [2.3, 3.74, 5.51, 2.84, 0.74, 0.74, 0.74], "F282–H283": [0.94, 2.94, 4.88, 3.04, 3.01, 4.53, 2.64]}}}, "hydrogen's_vibrations_in_r²SCAN": {"moving_atoms_with_all_others_held": ["H281", "H283"], "harmonic_modes_per_cm": {"start": [511, 707, 1194, 1215, 2954, 3588], "top": ["176i", 295, 417, 507, 522, 3417], "end": [184, 254, 333, 377, 557, 4481]}, "zero_point_energy_to_add_eV": {"barrier": {"H": -0.311, "D": -0.22}, "reverse_barrier": {"H": -0.064, "D": -0.045}, "reaction_energy": {"H": -0.247, "D": -0.175}}}, "rates": {"about": "Estimates as (kT/h) exp(−barrier/kT), with any zero-point term above, and with no entropy or tunnelling. They are for atoms that already lie as at that end, so the supply of a reactant isn't in them. A barrier under 0.15 eV has none, nor has a path with no top between its ends, or an end that is held or that lies over a dip. The isotope ratio is from the harmonic partition functions of the modes above. An error of 0.1 eV is a factor of 18 at 125 °C, and of 6 at 400 °C.", "forward at 125 °C": {"log10_per_second": {"HSE06": -36.2, "HISS": -36.7, "r²SCAN": -33.5, "r²SCAN+rVV10": -32.9, "RPBE": -34.9}, "spread_in_decades": 3.8, "rate_over_that_with_D_for_every_moving_H": 9.9}, "forward at 400 °C": {"log10_per_second": {"HSE06": -15.9, "HISS": -16.2, "r²SCAN": -14.3, "r²SCAN+rVV10": -13.9, "RPBE": -15.1}, "spread_in_decades": 2.3, "rate_over_that_with_D_for_every_moving_H": 3.4}, "reverse at 125 °C": {"log10_per_second": {"HSE06": -25.8, "HISS": -25.9, "r²SCAN": -24.2, "r²SCAN+rVV10": -23.9, "RPBE": -25.4}, "spread_in_decades": 2.0, "rate_over_that_with_D_for_every_moving_H": 2.4}, "reverse at 400 °C": {"log10_per_second": {"HSE06": -9.7, "HISS": -9.8, "r²SCAN": -8.8, "r²SCAN+rVV10": -8.6, "RPBE": -9.5}, "spread_in_decades": 1.2, "rate_over_that_with_D_for_every_moving_H": 1.9}}, "electrons_in_HSE06": {"gap of 4H-SiC, eV": 3.13, "start": {"iao_charges": {"H281": 0.18, "F282": -0.49, "H283": 0.45, "C169": -0.09}}, "top": {"iao_charges": {"H281": 0.46, "F282": -0.48, "H283": 0.01, "C169": -0.02}, "hirshfeld_spins": {"H283": 0.79, "C169": 0.49}, "localised orbitals over the valence edge of 4H-SiC": [{"eV": 1.04, "spin": "up", "filling": 1.0, "largest_shares": {"C169": 0.34, "C152": 0.07, "C153": 0.07, "C155": 0.07}}, {"eV": 3.18, "spin": "down", "filling": 0.0, "largest_shares": {"C169": 0.29, "H281": 0.07}}]}, "end": {"iao_charges": {"H281": -0.03, "F282": -0.31, "H283": 0.03, "C169": 0.36}}}, "ends_in_HSE06": {"start": [{"atom": "H281", "bonds_angstrom": {"C169": 1.088}}, {"atom": "F282", "bonds_angstrom": {"H283": 0.934}}, {"atom": "H283", "bonds_angstrom": {"F282": 0.934}}, {"atom": "C169", "bonds_angstrom": {"H281": 1.088, "C153": 1.636, "C152": 1.641, "C155": 1.643}, "bond_angles_degrees": [104.6, 105.0, 105.7, 113.2, 113.6, 113.6]}], "end": [{"atom": "H281", "bonds_angstrom": {"H283": 0.739}}, {"atom": "F282", "bonds_angstrom": {"C169": 1.383}}, {"atom": "H283", "bonds_angstrom": {"H281": 0.739}}, {"atom": "C169", "bonds_angstrom": {"F282": 1.383, "C152": 1.631, "C153": 1.631, "C155": 1.633}, "bond_angles_degrees": [104.7, 104.9, 105.7, 113.0, 113.6, 113.8]}]}, "near_atoms_in_HSE06_angstrom": {"start": {"H283": [1.65, 2.44, -0.52], "O264": [-1.1, 0.95, -2.02], "O252": [1.48, 0.38, 1.96], "F282": [0.79, 2.08, -0.64], "O271": [-1.97, 2.04, 0.25], "O246": [2.24, 0.11, -1.9], "Si194": [0.73, 1.59, 2.71], "Si214": [-2.04, 2.1, -1.34], "H281": [1.27, 3.18, -2.64], "O229": [1.28, 2.96, 2.11], "O226": [3.83, 0.92, 0.05], "O225": [-1.59, 3.57, -1.91], "C152": [0.92, 1.62, -4.13], "Si190": [1.99, 4.06, 1.22], "O280": [2.95, 3.35, 0.1], "O249": [0.74, 4.76, 0.47], "Si192": [4.25, 2.43, -0.25], "C169": [1.3, 3.16, -3.72], "Si167": [-1.61, 3.86, -3.54], "C153": [0.16, 4.24, -4.19], "C155": [2.83, 3.59, -4.14], "Si170": [0.89, -5.05, -3.62], "Si137": [0.89, 1.46, -6.06], "Si138": [0.05, 4.37, -6.08], "C124": [1.31, 3.16, -6.73], "Si140": [2.99, 3.64, -6.05]}, "top, those over 0.1 Å from the start": {"H283": [0.0, 0.0, 0.0], "O252": [1.54, 0.31, 2.11], "F282": [0.98, 2.45, -1.09], "H281": [1.12, 2.94, -1.88], "O229": [1.35, 2.85, 1.96], "O226": [3.71, 0.99, 0.06], "O280": [3.18, 3.57, 0.14], "C169": [1.3, 3.17, -3.92]}, "end, those over 0.1 Å from the start": {"H283": [0.81, 1.37, -0.42], "F282": [1.3, 3.16, -2.35], "H281": [0.63, 2.02, -0.12], "O280": [3.09, 3.48, 0.13]}}, "other_routes_in_r²SCAN": ["Its top lies 2.32 eV under the given one's, and in it Si172–F282 also forms and C169–F282 doesn't change as named."], "run_times": ["r²SCAN relaxation in our DFT code (280 atoms): 35 s on 16 vCPUs (AMD EPYC).", "r²SCAN single point with a search for lower states in our DFT code, 2 runs (280 atoms): 129 to 280 s each on 16 vCPUs (AMD EPYC, AMD EPYC 9755).", "sketches of the reaction's routes from a model of springs: 6 s on 2 vCPUs (Intel Xeon).", "searches for saddles and their ends with a learned potential, and not DFT (282 atoms): 111 s on one shared H100.", "r²SCAN single point in our DFT code, 2 runs (282 atoms): 27 to 52 s each on 16 vCPUs (AMD EPYC, Intel Xeon).", "r²SCAN relaxation of a reaction's end in our DFT code, 3 runs (280 to 282 atoms): 96 to 185 s each on 16 vCPUs (AMD EPYC, Intel Xeon, Intel Xeon 6975P-C).", "r²SCAN relaxation of a reaction's end in our DFT code, 2 runs (282 atoms): 10 to 20 s each on one H100.", "r²SCAN elastic band in our DFT code, 2 runs (282 atoms): 88 to 167 s each on one H100.", "r²SCAN single point with a search for lower states in our DFT code, 3 runs (282 atoms): 14 to 22 s each on one H100.", "HSE06 relaxation in our DFT code (280 atoms): 266 s on 16 vCPUs (AMD EPYC).", "HSE06 single point with a search for lower states in our DFT code (280 atoms): 32 s on one H200.", "HSE06 relaxation of a reaction's end in our DFT code (282 atoms): 22 s on one H100.", "HSE06 relaxation of a reaction's end in our DFT code, 2 runs (280 to 282 atoms): 207 to 495 s each on 16 vCPUs (AMD EPYC, Intel Xeon).", "HSE06 elastic band in our DFT code (282 atoms): 380 s on one H100.", "HSE06 single point with a search for lower states in our DFT code, 4 runs (280 to 282 atoms): 31 to 51 s each on one H100.", "HISS single point with a search for lower states in our DFT code, 4 runs (280 to 282 atoms): 45 to 69 s each on one H100.", "HISS single point with a search for lower states in our DFT code (280 atoms): 51 s on one H200.", "RPBE single point with a search for lower states in our DFT code, 3 runs (282 atoms): 10 to 15 s each on one H100.", "RPBE single point with a search for lower states in our DFT code, 2 runs (280 atoms): 58 to 151 s each on 16 vCPUs (AMD EPYC, Intel Xeon).", "r²SCAN+rVV10 single point with a search for lower states in our DFT code, 2 runs (282 atoms): 15 s each on one H100.", "r²SCAN+rVV10 single point with a search for lower states in our DFT code, 3 runs (280 to 282 atoms): 80 to 125 s each on 16 vCPUs (AMD EPYC).", "r²SCAN displacements of hydrogen in our DFT code, 3 runs (282 atoms): 380 to 837 s each on 16 vCPUs (Intel Xeon)."]}